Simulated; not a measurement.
{"series": "A molecule breaks one of a surface atom's bonds (the etchant: CF₄; the proton's relay: none; the atom's end groups: F₂; the atom's bonds to the solid: 2; the earlier steps: 1 × HF; the kind of bond: one to the solid)", "what_changes": "the surface and its site", "about": "These values are gathered from the members' own records, and the series may have further members that aren't given here. A pair of members is compared in the methods that have both. The methods disagree on it if two put it in opposite orders, each by more than any stated margin, and it's otherwise too close to tell if one is within that margin. Signs are counted likewise. A percentage is null where the mean size is within the margin. Agreement between methods doesn't show that they're right.", "quantities": [{"quantity": "the barrier from the lowest earlier minimum on the surface to the saddle, in eV", "methods_and_checks": [{"for": ["amorphous SiO₂ with 4.1 F per nm²; site 1; (*O)₂SiF₂; bond to *O (a back bond)", "amorphous SiO₂ with 4.1 OH per nm²; site 1; (*O)₂SiF₂; bond to *O (a back bond)", "α-cristobalite SiO₂(101) with 4.9 F per nm²; site 1; (*O)₂SiF₂; bond to *O (a back bond)", "α-cristobalite SiO₂(101) with 4.9 single silanols per nm²; site 1; (*O)₂SiF₂; bond to *O (a back bond)"], "about": "Plane-wave PAW DFT on slabs in VASP 6.6.1, with no zero-point terms. A learned potential proposed the structures, r²SCAN+rVV10 converged them, and any other method is a single point on those. Where 17 saddles from the same search were set against experiments, mostly for small molecules on silicon and metals, r²SCAN+rVV10's energy from the gas was off by 0.38 eV on average (70% of their mean size), and too low in 16. Against seven measured activation energies of eliminations from silanes, halodisilanes and germanes in the gas, r²SCAN+rVV10 with zero-point terms was off by 0.18 eV on average (8%), and missed our mark on the changes between like reactions (0.28 eV off, or about 100% of their mean size). On those molecules ωB97M-V (7%) and CCSD(T) (5%) met our marks. The highest step of one atom's removal didn't predict the measured activation energies of eight whole etches of Si and SiO₂, and missed our mark. Three of those, all by halogens or their atoms, had a stage for which no path to a stable product was found, and the other five were off by 0.8 eV on average (about 80%). These checks, and any counts of repeated searches, are from calculations in our DFT code, another code. The quickest 26 of 28 steps that were searched afresh in both codes had the same sort of outcome, though in one a search found only a part of the path. Their r²SCAN+rVV10 barriers and other energies differed by a mean 0.018 eV (under 2%), and by at most 0.05 eV but for two reaction energies (0.13 and 0.28 eV), whose searches probably found different products. The other 2 weren't compared. RPBE has no dispersion term, so can put a state that dispersion binds, as it does a large adsorbed molecule, far too high. The methods' agreement is therefore also counted without it. A value “on a cluster” is a hybrid's on the slab, corrected to the named method on a cluster that is cut from it, and so isn't independent of that hybrid's."}, {"for": ["amorphous Si₃N₄ with 4.3 F and 4.3 NH per nm²; site 1; (*N)₂SiF₂; bond to *N (a back bond)", "β-Si₃N₄(0001) with 6.0 F and 6.0 NH per nm²; site 1; (*N)₂SiF₂; bond to *N (a back bond)"], "about": "Plane-wave PAW DFT on slabs in VASP 6.6.1, with no zero-point terms. A learned potential proposed the structures, r²SCAN+rVV10 converged them, and any other method is a single point on those. Where 17 saddles from the same search were set against experiments, mostly for small molecules on silicon and metals, r²SCAN+rVV10's energy from the gas was off by 0.38 eV on average (70% of their mean size), and too low in 16. Against seven measured activation energies of eliminations from silanes, halodisilanes and germanes in the gas, r²SCAN+rVV10 with zero-point terms was off by 0.18 eV on average (8%), and missed our mark on the changes between like reactions (0.28 eV off, or about 100% of their mean size). On those molecules ωB97M-V (7%) and CCSD(T) (5%) met our marks. The highest step of one atom's removal didn't predict the measured activation energies of eight whole etches of Si and SiO₂, and missed our mark. Three of those, all by halogens or their atoms, had a stage for which no path to a stable product was found, and the other five were off by 0.8 eV on average (about 80%). These checks, and any counts of repeated searches, are from calculations in our DFT code, another code. The quickest 26 of 28 steps that were searched afresh in both codes had the same sort of outcome, though in one a search found only a part of the path. Their r²SCAN+rVV10 barriers and other energies differed by a mean 0.018 eV (under 2%), and by at most 0.05 eV but for two reaction energies (0.13 and 0.28 eV), whose searches probably found different products. The other 2 weren't compared. RPBE has no dispersion term, so can put a state that dispersion binds, as it does a large adsorbed molecule, far too high. The methods' agreement is therefore also counted without it."}], "members": [{"member": "amorphous SiO₂ with 4.1 F per nm²; site 1; (*O)₂SiF₂; bond to *O (a back bond)", "note": "Its own record lists a doubt.", "r²SCAN+rVV10": 3.1, "CCSD(T) on a cluster": 3.52, "HSE06-D3(BJ)": 3.43, "rev-vdW-DF2": 3.03, "RPBE": 3.51, "ωB97M-V on a cluster": 3.31}, {"member": "amorphous SiO₂ with 4.1 OH per nm²; site 1; (*O)₂SiF₂; bond to *O (a back bond)", "note": "Its own record lists a doubt.", "r²SCAN+rVV10": 2.9, "CCSD(T) on a cluster": 3.24, "HSE06-D3(BJ)": 3.17, "rev-vdW-DF2": 2.79, "RPBE": 2.99, "ωB97M-V on a cluster": 3.06}, {"member": "amorphous Si₃N₄ with 4.3 F and 4.3 NH per nm²; site 1; (*N)₂SiF₂; bond to *N (a back bond)", "note": "Its own record lists a doubt.", "r²SCAN+rVV10": 3.52, "HSE06-D3(BJ)": 4.0, "rev-vdW-DF2": 3.31, "RPBE": 3.75}, {"member": "α-cristobalite SiO₂(101) with 4.9 F per nm²; site 1; (*O)₂SiF₂; bond to *O (a back bond)", "r²SCAN+rVV10": 3.26, "CCSD(T) on a cluster": 3.72, "HSE06-D3(BJ)": 3.63, "rev-vdW-DF2": 3.16, "RPBE": 3.63, "ωB97M-V on a cluster": 3.53}, {"member": "α-cristobalite SiO₂(101) with 4.9 single silanols per nm²; site 1; (*O)₂SiF₂; bond to *O (a back bond)", "r²SCAN+rVV10": 3.11, "HSE06-D3(BJ)": 3.48, "rev-vdW-DF2": 3.06, "RPBE": 3.54, "ωB97M-V on a cluster": 3.32}, {"member": "β-Si₃N₄(0001) with 6.0 F and 6.0 NH per nm²; site 1; (*N)₂SiF₂; bond to *N (a back bond)", "note": "Its own record lists a doubt.", "r²SCAN+rVV10": 3.19, "HSE06-D3(BJ)": 3.74, "rev-vdW-DF2": 3.04, "RPBE": 3.63}], "agreement": {"margin": 0.03, "all methods but CCSD(T) on a cluster and RPBE and ωB97M-V on a cluster": {"on_each_member's_sign": {"agree": 6, "disagree": 0}, "on_each_pair's_order": {"agree": 11, "disagree": 1, "too_close_to_tell": 3}}, "all methods": {"on_each_member's_sign": {"agree": 6, "disagree": 0}, "on_each_pair's_order": {"agree": 11, "disagree": 1, "too_close_to_tell": 3}}, "HSE06-D3(BJ) against r²SCAN+rVV10": {"on_each_member's_sign": {"agree": 6, "disagree": 0}, "on_each_pair's_order": {"agree": 13, "disagree": 1, "too_close_to_tell": 1}, "mean_difference": 0.395, "mean_absolute_difference_as_percent_of_the_mean_size": 12.4, "mean_absolute_difference_in_changes_between_members_as_percent_of_their_mean_size": 50.5}, "rev-vdW-DF2 against r²SCAN+rVV10": {"on_each_member's_sign": {"agree": 6, "disagree": 0}, "on_each_pair's_order": {"agree": 12, "disagree": 0, "too_close_to_tell": 3}, "mean_difference": -0.115, "mean_absolute_difference_as_percent_of_the_mean_size": 3.6, "mean_absolute_difference_in_changes_between_members_as_percent_of_their_mean_size": 28.7}, "RPBE against r²SCAN+rVV10": {"on_each_member's_sign": {"agree": 6, "disagree": 0}, "on_each_pair's_order": {"agree": 13, "disagree": 0, "too_close_to_tell": 2}, "mean_difference": 0.328, "mean_absolute_difference_as_percent_of_the_mean_size": 10.3, "mean_absolute_difference_in_changes_between_members_as_percent_of_their_mean_size": 65.3}, "ωB97M-V on a cluster against r²SCAN+rVV10": {"on_each_member's_sign": {"agree": 4, "disagree": 0}, "on_each_pair's_order": {"agree": 5, "disagree": 0, "too_close_to_tell": 1}, "mean_difference": 0.213, "mean_absolute_difference_as_percent_of_the_mean_size": 6.9, "mean_absolute_difference_in_changes_between_members_as_percent_of_their_mean_size": 30.3}, "CCSD(T) on a cluster against r²SCAN+rVV10": {"on_each_member's_sign": {"agree": 3, "disagree": 0}, "on_each_pair's_order": {"agree": 3, "disagree": 0}, "mean_difference": 0.407, "mean_absolute_difference_as_percent_of_the_mean_size": 13.2, "mean_absolute_difference_in_changes_between_members_as_percent_of_their_mean_size": 33.3}}}, {"quantity": "the largest rise on the whole way from the reactants to the products, any desorption included, in eV", "methods_and_checks": [{"for": ["amorphous SiO₂ with 4.1 F per nm²; site 1; (*O)₂SiF₂; bond to *O (a back bond)", "amorphous SiO₂ with 4.1 OH per nm²; site 1; (*O)₂SiF₂; bond to *O (a back bond)", "α-cristobalite SiO₂(101) with 4.9 F per nm²; site 1; (*O)₂SiF₂; bond to *O (a back bond)", "α-cristobalite SiO₂(101) with 4.9 single silanols per nm²; site 1; (*O)₂SiF₂; bond to *O (a back bond)"], "about": "Plane-wave PAW DFT on slabs in VASP 6.6.1, with no zero-point terms. A learned potential proposed the structures, r²SCAN+rVV10 converged them, and any other method is a single point on those. Where 17 saddles from the same search were set against experiments, mostly for small molecules on silicon and metals, r²SCAN+rVV10's energy from the gas was off by 0.38 eV on average (70% of their mean size), and too low in 16. Against seven measured activation energies of eliminations from silanes, halodisilanes and germanes in the gas, r²SCAN+rVV10 with zero-point terms was off by 0.18 eV on average (8%), and missed our mark on the changes between like reactions (0.28 eV off, or about 100% of their mean size). On those molecules ωB97M-V (7%) and CCSD(T) (5%) met our marks. The highest step of one atom's removal didn't predict the measured activation energies of eight whole etches of Si and SiO₂, and missed our mark. Three of those, all by halogens or their atoms, had a stage for which no path to a stable product was found, and the other five were off by 0.8 eV on average (about 80%). These checks, and any counts of repeated searches, are from calculations in our DFT code, another code. The quickest 26 of 28 steps that were searched afresh in both codes had the same sort of outcome, though in one a search found only a part of the path. Their r²SCAN+rVV10 barriers and other energies differed by a mean 0.018 eV (under 2%), and by at most 0.05 eV but for two reaction energies (0.13 and 0.28 eV), whose searches probably found different products. The other 2 weren't compared. RPBE has no dispersion term, so can put a state that dispersion binds, as it does a large adsorbed molecule, far too high. The methods' agreement is therefore also counted without it. A value “on a cluster” is a hybrid's on the slab, corrected to the named method on a cluster that is cut from it, and so isn't independent of that hybrid's."}, {"for": ["amorphous Si₃N₄ with 4.3 F and 4.3 NH per nm²; site 1; (*N)₂SiF₂; bond to *N (a back bond)", "β-Si₃N₄(0001) with 6.0 F and 6.0 NH per nm²; site 1; (*N)₂SiF₂; bond to *N (a back bond)"], "about": "Plane-wave PAW DFT on slabs in VASP 6.6.1, with no zero-point terms. A learned potential proposed the structures, r²SCAN+rVV10 converged them, and any other method is a single point on those. Where 17 saddles from the same search were set against experiments, mostly for small molecules on silicon and metals, r²SCAN+rVV10's energy from the gas was off by 0.38 eV on average (70% of their mean size), and too low in 16. Against seven measured activation energies of eliminations from silanes, halodisilanes and germanes in the gas, r²SCAN+rVV10 with zero-point terms was off by 0.18 eV on average (8%), and missed our mark on the changes between like reactions (0.28 eV off, or about 100% of their mean size). On those molecules ωB97M-V (7%) and CCSD(T) (5%) met our marks. The highest step of one atom's removal didn't predict the measured activation energies of eight whole etches of Si and SiO₂, and missed our mark. Three of those, all by halogens or their atoms, had a stage for which no path to a stable product was found, and the other five were off by 0.8 eV on average (about 80%). These checks, and any counts of repeated searches, are from calculations in our DFT code, another code. The quickest 26 of 28 steps that were searched afresh in both codes had the same sort of outcome, though in one a search found only a part of the path. Their r²SCAN+rVV10 barriers and other energies differed by a mean 0.018 eV (under 2%), and by at most 0.05 eV but for two reaction energies (0.13 and 0.28 eV), whose searches probably found different products. The other 2 weren't compared. RPBE has no dispersion term, so can put a state that dispersion binds, as it does a large adsorbed molecule, far too high. The methods' agreement is therefore also counted without it."}], "members": [{"member": "amorphous SiO₂ with 4.1 F per nm²; site 1; (*O)₂SiF₂; bond to *O (a back bond)", "note": "Its own record lists a doubt.", "r²SCAN+rVV10": 3.1, "CCSD(T) on a cluster": 3.52, "HSE06-D3(BJ)": 3.43, "rev-vdW-DF2": 3.03, "RPBE": 3.73, "ωB97M-V on a cluster": 3.31}, {"member": "amorphous SiO₂ with 4.1 OH per nm²; site 1; (*O)₂SiF₂; bond to *O (a back bond)", "note": "Its own record lists a doubt.", "r²SCAN+rVV10": 2.9, "CCSD(T) on a cluster": 3.24, "HSE06-D3(BJ)": 3.17, "rev-vdW-DF2": 2.79, "RPBE": 3.45, "ωB97M-V on a cluster": 3.06}, {"member": "amorphous Si₃N₄ with 4.3 F and 4.3 NH per nm²; site 1; (*N)₂SiF₂; bond to *N (a back bond)", "note": "Its own record lists a doubt.", "r²SCAN+rVV10": 3.52, "HSE06-D3(BJ)": 4.0, "rev-vdW-DF2": 3.31, "RPBE": 3.9}, {"member": "α-cristobalite SiO₂(101) with 4.9 F per nm²; site 1; (*O)₂SiF₂; bond to *O (a back bond)", "r²SCAN+rVV10": 3.26, "CCSD(T) on a cluster": 3.72, "HSE06-D3(BJ)": 3.63, "rev-vdW-DF2": 3.16, "RPBE": 3.85, "ωB97M-V on a cluster": 3.53}, {"member": "α-cristobalite SiO₂(101) with 4.9 single silanols per nm²; site 1; (*O)₂SiF₂; bond to *O (a back bond)", "r²SCAN+rVV10": 3.11, "HSE06-D3(BJ)": 3.48, "rev-vdW-DF2": 3.06, "RPBE": 3.73, "ωB97M-V on a cluster": 3.32}, {"member": "β-Si₃N₄(0001) with 6.0 F and 6.0 NH per nm²; site 1; (*N)₂SiF₂; bond to *N (a back bond)", "note": "Its own record lists a doubt.", "r²SCAN+rVV10": 3.19, "HSE06-D3(BJ)": 3.74, "rev-vdW-DF2": 3.04, "RPBE": 3.81}], "agreement": {"margin": 0.03, "all methods but CCSD(T) on a cluster and RPBE and ωB97M-V on a cluster": {"on_each_member's_sign": {"agree": 6, "disagree": 0}, "on_each_pair's_order": {"agree": 11, "disagree": 1, "too_close_to_tell": 3}}, "all methods": {"on_each_member's_sign": {"agree": 6, "disagree": 0}, "on_each_pair's_order": {"agree": 11, "disagree": 1, "too_close_to_tell": 3}}, "HSE06-D3(BJ) against r²SCAN+rVV10": {"on_each_member's_sign": {"agree": 6, "disagree": 0}, "on_each_pair's_order": {"agree": 13, "disagree": 1, "too_close_to_tell": 1}, "mean_difference": 0.395, "mean_absolute_difference_as_percent_of_the_mean_size": 12.4, "mean_absolute_difference_in_changes_between_members_as_percent_of_their_mean_size": 50.5}, "rev-vdW-DF2 against r²SCAN+rVV10": {"on_each_member's_sign": {"agree": 6, "disagree": 0}, "on_each_pair's_order": {"agree": 12, "disagree": 0, "too_close_to_tell": 3}, "mean_difference": -0.115, "mean_absolute_difference_as_percent_of_the_mean_size": 3.6, "mean_absolute_difference_in_changes_between_members_as_percent_of_their_mean_size": 28.7}, "RPBE against r²SCAN+rVV10": {"on_each_member's_sign": {"agree": 6, "disagree": 0}, "on_each_pair's_order": {"agree": 14, "disagree": 0, "too_close_to_tell": 1}, "mean_difference": 0.565, "mean_absolute_difference_as_percent_of_the_mean_size": 17.8, "mean_absolute_difference_in_changes_between_members_as_percent_of_their_mean_size": 40.7}, "ωB97M-V on a cluster against r²SCAN+rVV10": {"on_each_member's_sign": {"agree": 4, "disagree": 0}, "on_each_pair's_order": {"agree": 5, "disagree": 0, "too_close_to_tell": 1}, "mean_difference": 0.213, "mean_absolute_difference_as_percent_of_the_mean_size": 6.9, "mean_absolute_difference_in_changes_between_members_as_percent_of_their_mean_size": 30.3}, "CCSD(T) on a cluster against r²SCAN+rVV10": {"on_each_member's_sign": {"agree": 3, "disagree": 0}, "on_each_pair's_order": {"agree": 3, "disagree": 0}, "mean_difference": 0.407, "mean_absolute_difference_as_percent_of_the_mean_size": 13.2, "mean_absolute_difference_in_changes_between_members_as_percent_of_their_mean_size": 33.3}}}, {"quantity": "the saddle's energy from the gas, in eV", "methods_and_checks": [{"for": ["amorphous SiO₂ with 4.1 F per nm²; site 1; (*O)₂SiF₂; bond to *O (a back bond)", "amorphous SiO₂ with 4.1 OH per nm²; site 1; (*O)₂SiF₂; bond to *O (a back bond)", "α-cristobalite SiO₂(101) with 4.9 F per nm²; site 1; (*O)₂SiF₂; bond to *O (a back bond)", "α-cristobalite SiO₂(101) with 4.9 single silanols per nm²; site 1; (*O)₂SiF₂; bond to *O (a back bond)"], "about": "Plane-wave PAW DFT on slabs in VASP 6.6.1, with no zero-point terms. A learned potential proposed the structures, r²SCAN+rVV10 converged them, and any other method is a single point on those. Where 17 saddles from the same search were set against experiments, mostly for small molecules on silicon and metals, r²SCAN+rVV10's energy from the gas was off by 0.38 eV on average (70% of their mean size), and too low in 16. Against seven measured activation energies of eliminations from silanes, halodisilanes and germanes in the gas, r²SCAN+rVV10 with zero-point terms was off by 0.18 eV on average (8%), and missed our mark on the changes between like reactions (0.28 eV off, or about 100% of their mean size). On those molecules ωB97M-V (7%) and CCSD(T) (5%) met our marks. The highest step of one atom's removal didn't predict the measured activation energies of eight whole etches of Si and SiO₂, and missed our mark. Three of those, all by halogens or their atoms, had a stage for which no path to a stable product was found, and the other five were off by 0.8 eV on average (about 80%). These checks, and any counts of repeated searches, are from calculations in our DFT code, another code. The quickest 26 of 28 steps that were searched afresh in both codes had the same sort of outcome, though in one a search found only a part of the path. Their r²SCAN+rVV10 barriers and other energies differed by a mean 0.018 eV (under 2%), and by at most 0.05 eV but for two reaction energies (0.13 and 0.28 eV), whose searches probably found different products. The other 2 weren't compared. RPBE has no dispersion term, so can put a state that dispersion binds, as it does a large adsorbed molecule, far too high. The methods' agreement is therefore also counted without it. A value “on a cluster” is a hybrid's on the slab, corrected to the named method on a cluster that is cut from it, and so isn't independent of that hybrid's."}, {"for": ["amorphous Si₃N₄ with 4.3 F and 4.3 NH per nm²; site 1; (*N)₂SiF₂; bond to *N (a back bond)", "β-Si₃N₄(0001) with 6.0 F and 6.0 NH per nm²; site 1; (*N)₂SiF₂; bond to *N (a back bond)"], "about": "Plane-wave PAW DFT on slabs in VASP 6.6.1, with no zero-point terms. A learned potential proposed the structures, r²SCAN+rVV10 converged them, and any other method is a single point on those. Where 17 saddles from the same search were set against experiments, mostly for small molecules on silicon and metals, r²SCAN+rVV10's energy from the gas was off by 0.38 eV on average (70% of their mean size), and too low in 16. Against seven measured activation energies of eliminations from silanes, halodisilanes and germanes in the gas, r²SCAN+rVV10 with zero-point terms was off by 0.18 eV on average (8%), and missed our mark on the changes between like reactions (0.28 eV off, or about 100% of their mean size). On those molecules ωB97M-V (7%) and CCSD(T) (5%) met our marks. The highest step of one atom's removal didn't predict the measured activation energies of eight whole etches of Si and SiO₂, and missed our mark. Three of those, all by halogens or their atoms, had a stage for which no path to a stable product was found, and the other five were off by 0.8 eV on average (about 80%). These checks, and any counts of repeated searches, are from calculations in our DFT code, another code. The quickest 26 of 28 steps that were searched afresh in both codes had the same sort of outcome, though in one a search found only a part of the path. Their r²SCAN+rVV10 barriers and other energies differed by a mean 0.018 eV (under 2%), and by at most 0.05 eV but for two reaction energies (0.13 and 0.28 eV), whose searches probably found different products. The other 2 weren't compared. RPBE has no dispersion term, so can put a state that dispersion binds, as it does a large adsorbed molecule, far too high. The methods' agreement is therefore also counted without it."}], "members": [{"member": "amorphous SiO₂ with 4.1 F per nm²; site 1; (*O)₂SiF₂; bond to *O (a back bond)", "note": "Its own record lists a doubt.", "r²SCAN+rVV10": 2.78, "CCSD(T) on a cluster": 3.33, "HSE06-D3(BJ)": 3.24, "rev-vdW-DF2": 2.81, "RPBE": 3.73, "ωB97M-V on a cluster": 3.12}, {"member": "amorphous SiO₂ with 4.1 OH per nm²; site 1; (*O)₂SiF₂; bond to *O (a back bond)", "note": "Its own record lists a doubt.", "r²SCAN+rVV10": 2.55, "CCSD(T) on a cluster": 3.03, "HSE06-D3(BJ)": 2.97, "rev-vdW-DF2": 2.56, "RPBE": 3.45, "ωB97M-V on a cluster": 2.86}, {"member": "amorphous Si₃N₄ with 4.3 F and 4.3 NH per nm²; site 1; (*N)₂SiF₂; bond to *N (a back bond)", "note": "Its own record lists a doubt.", "r²SCAN+rVV10": 3.19, "HSE06-D3(BJ)": 3.75, "rev-vdW-DF2": 3.04, "RPBE": 3.9}, {"member": "α-cristobalite SiO₂(101) with 4.9 F per nm²; site 1; (*O)₂SiF₂; bond to *O (a back bond)", "r²SCAN+rVV10": 3.0, "CCSD(T) on a cluster": 3.56, "HSE06-D3(BJ)": 3.49, "rev-vdW-DF2": 2.99, "RPBE": 3.85, "ωB97M-V on a cluster": 3.36}, {"member": "α-cristobalite SiO₂(101) with 4.9 single silanols per nm²; site 1; (*O)₂SiF₂; bond to *O (a back bond)", "r²SCAN+rVV10": 2.85, "HSE06-D3(BJ)": 3.32, "rev-vdW-DF2": 2.87, "RPBE": 3.73, "ωB97M-V on a cluster": 3.14}, {"member": "β-Si₃N₄(0001) with 6.0 F and 6.0 NH per nm²; site 1; (*N)₂SiF₂; bond to *N (a back bond)", "note": "Its own record lists a doubt.", "r²SCAN+rVV10": 2.94, "HSE06-D3(BJ)": 3.6, "rev-vdW-DF2": 2.88, "RPBE": 3.81}], "agreement": {"margin": 0.03, "all methods but CCSD(T) on a cluster and RPBE and ωB97M-V on a cluster": {"on_each_member's_sign": {"agree": 6, "disagree": 0}, "on_each_pair's_order": {"agree": 13, "disagree": 1, "too_close_to_tell": 1}}, "all methods": {"on_each_member's_sign": {"agree": 6, "disagree": 0}, "on_each_pair's_order": {"agree": 12, "disagree": 1, "too_close_to_tell": 2}}, "HSE06-D3(BJ) against r²SCAN+rVV10": {"on_each_member's_sign": {"agree": 6, "disagree": 0}, "on_each_pair's_order": {"agree": 14, "disagree": 1}, "mean_difference": 0.51, "mean_absolute_difference_as_percent_of_the_mean_size": 17.7, "mean_absolute_difference_in_changes_between_members_as_percent_of_their_mean_size": 38.5}, "rev-vdW-DF2 against r²SCAN+rVV10": {"on_each_member's_sign": {"agree": 6, "disagree": 0}, "on_each_pair's_order": {"agree": 14, "disagree": 0, "too_close_to_tell": 1}, "mean_difference": -0.0267, "mean_absolute_difference_as_percent_of_the_mean_size": 1.6, "mean_absolute_difference_in_changes_between_members_as_percent_of_their_mean_size": 29.4}, "RPBE against r²SCAN+rVV10": {"on_each_member's_sign": {"agree": 6, "disagree": 0}, "on_each_pair's_order": {"agree": 14, "disagree": 0, "too_close_to_tell": 1}, "mean_difference": 0.86, "mean_absolute_difference_as_percent_of_the_mean_size": 29.8, "mean_absolute_difference_in_changes_between_members_as_percent_of_their_mean_size": 34.4}, "ωB97M-V on a cluster against r²SCAN+rVV10": {"on_each_member's_sign": {"agree": 4, "disagree": 0}, "on_each_pair's_order": {"agree": 5, "disagree": 0, "too_close_to_tell": 1}, "mean_difference": 0.325, "mean_absolute_difference_as_percent_of_the_mean_size": 11.6, "mean_absolute_difference_in_changes_between_members_as_percent_of_their_mean_size": 16.9}, "CCSD(T) on a cluster against r²SCAN+rVV10": {"on_each_member's_sign": {"agree": 3, "disagree": 0}, "on_each_pair's_order": {"agree": 3, "disagree": 0}, "mean_difference": 0.53, "mean_absolute_difference_as_percent_of_the_mean_size": 19.1, "mean_absolute_difference_in_changes_between_members_as_percent_of_their_mean_size": 17.8}}}, {"quantity": "the adsorption energy, in eV", "methods_and_checks": [{"for": ["amorphous SiO₂ with 4.1 F per nm²; site 1; (*O)₂SiF₂; bond to *O (a back bond)", "amorphous SiO₂ with 4.1 OH per nm²; site 1; (*O)₂SiF₂; bond to *O (a back bond)", "α-cristobalite SiO₂(101) with 4.9 F per nm²; site 1; (*O)₂SiF₂; bond to *O (a back bond)", "α-cristobalite SiO₂(101) with 4.9 single silanols per nm²; site 1; (*O)₂SiF₂; bond to *O (a back bond)"], "about": "Plane-wave PAW DFT on slabs in VASP 6.6.1, with no zero-point terms. A learned potential proposed the structures, r²SCAN+rVV10 converged them, and any other method is a single point on those. Where 17 saddles from the same search were set against experiments, mostly for small molecules on silicon and metals, r²SCAN+rVV10's energy from the gas was off by 0.38 eV on average (70% of their mean size), and too low in 16. Against seven measured activation energies of eliminations from silanes, halodisilanes and germanes in the gas, r²SCAN+rVV10 with zero-point terms was off by 0.18 eV on average (8%), and missed our mark on the changes between like reactions (0.28 eV off, or about 100% of their mean size). On those molecules ωB97M-V (7%) and CCSD(T) (5%) met our marks. The highest step of one atom's removal didn't predict the measured activation energies of eight whole etches of Si and SiO₂, and missed our mark. Three of those, all by halogens or their atoms, had a stage for which no path to a stable product was found, and the other five were off by 0.8 eV on average (about 80%). These checks, and any counts of repeated searches, are from calculations in our DFT code, another code. The quickest 26 of 28 steps that were searched afresh in both codes had the same sort of outcome, though in one a search found only a part of the path. Their r²SCAN+rVV10 barriers and other energies differed by a mean 0.018 eV (under 2%), and by at most 0.05 eV but for two reaction energies (0.13 and 0.28 eV), whose searches probably found different products. The other 2 weren't compared. RPBE has no dispersion term, so can put a state that dispersion binds, as it does a large adsorbed molecule, far too high. The methods' agreement is therefore also counted without it. A value “on a cluster” is a hybrid's on the slab, corrected to the named method on a cluster that is cut from it, and so isn't independent of that hybrid's."}, {"for": ["amorphous Si₃N₄ with 4.3 F and 4.3 NH per nm²; site 1; (*N)₂SiF₂; bond to *N (a back bond)", "β-Si₃N₄(0001) with 6.0 F and 6.0 NH per nm²; site 1; (*N)₂SiF₂; bond to *N (a back bond)"], "about": "Plane-wave PAW DFT on slabs in VASP 6.6.1, with no zero-point terms. A learned potential proposed the structures, r²SCAN+rVV10 converged them, and any other method is a single point on those. Where 17 saddles from the same search were set against experiments, mostly for small molecules on silicon and metals, r²SCAN+rVV10's energy from the gas was off by 0.38 eV on average (70% of their mean size), and too low in 16. Against seven measured activation energies of eliminations from silanes, halodisilanes and germanes in the gas, r²SCAN+rVV10 with zero-point terms was off by 0.18 eV on average (8%), and missed our mark on the changes between like reactions (0.28 eV off, or about 100% of their mean size). On those molecules ωB97M-V (7%) and CCSD(T) (5%) met our marks. The highest step of one atom's removal didn't predict the measured activation energies of eight whole etches of Si and SiO₂, and missed our mark. Three of those, all by halogens or their atoms, had a stage for which no path to a stable product was found, and the other five were off by 0.8 eV on average (about 80%). These checks, and any counts of repeated searches, are from calculations in our DFT code, another code. The quickest 26 of 28 steps that were searched afresh in both codes had the same sort of outcome, though in one a search found only a part of the path. Their r²SCAN+rVV10 barriers and other energies differed by a mean 0.018 eV (under 2%), and by at most 0.05 eV but for two reaction energies (0.13 and 0.28 eV), whose searches probably found different products. The other 2 weren't compared. RPBE has no dispersion term, so can put a state that dispersion binds, as it does a large adsorbed molecule, far too high. The methods' agreement is therefore also counted without it."}], "members": [{"member": "amorphous SiO₂ with 4.1 F per nm²; site 1; (*O)₂SiF₂; bond to *O (a back bond)", "note": "Its own record lists a doubt.", "r²SCAN+rVV10": -0.32, "CCSD(T) on a cluster": -0.19, "HSE06-D3(BJ)": -0.18, "rev-vdW-DF2": -0.22, "RPBE": 0.22, "ωB97M-V on a cluster": -0.19}, {"member": "amorphous SiO₂ with 4.1 OH per nm²; site 1; (*O)₂SiF₂; bond to *O (a back bond)", "note": "Its own record lists a doubt.", "r²SCAN+rVV10": -0.35, "CCSD(T) on a cluster": -0.21, "HSE06-D3(BJ)": -0.2, "rev-vdW-DF2": -0.23, "RPBE": 0.46, "ωB97M-V on a cluster": -0.21}, {"member": "amorphous Si₃N₄ with 4.3 F and 4.3 NH per nm²; site 1; (*N)₂SiF₂; bond to *N (a back bond)", "note": "Its own record lists a doubt.", "r²SCAN+rVV10": -0.33, "HSE06-D3(BJ)": -0.24, "rev-vdW-DF2": -0.27, "RPBE": 0.15}, {"member": "α-cristobalite SiO₂(101) with 4.9 F per nm²; site 1; (*O)₂SiF₂; bond to *O (a back bond)", "r²SCAN+rVV10": -0.26, "CCSD(T) on a cluster": -0.16, "HSE06-D3(BJ)": -0.14, "rev-vdW-DF2": -0.17, "RPBE": 0.21, "ωB97M-V on a cluster": -0.17}, {"member": "α-cristobalite SiO₂(101) with 4.9 single silanols per nm²; site 1; (*O)₂SiF₂; bond to *O (a back bond)", "r²SCAN+rVV10": -0.26, "HSE06-D3(BJ)": -0.15, "rev-vdW-DF2": -0.18, "RPBE": 0.19, "ωB97M-V on a cluster": -0.18}, {"member": "β-Si₃N₄(0001) with 6.0 F and 6.0 NH per nm²; site 1; (*N)₂SiF₂; bond to *N (a back bond)", "note": "Its own record lists a doubt.", "r²SCAN+rVV10": -0.25, "HSE06-D3(BJ)": -0.14, "rev-vdW-DF2": -0.16, "RPBE": 0.18}], "agreement": {"margin": 0.03, "all methods but CCSD(T) on a cluster and RPBE and ωB97M-V on a cluster": {"on_each_member's_sign": {"agree": 6, "disagree": 0}, "on_each_pair's_order": {"agree": 8, "disagree": 0, "too_close_to_tell": 7}}, "all methods": {"on_each_member's_sign": {"agree": 0, "disagree": 6}, "on_each_pair's_order": {"agree": 2, "disagree": 4, "too_close_to_tell": 9}}, "HSE06-D3(BJ) against r²SCAN+rVV10": {"on_each_member's_sign": {"agree": 6, "disagree": 0}, "on_each_pair's_order": {"agree": 8, "disagree": 0, "too_close_to_tell": 7}, "mean_difference": 0.12, "mean_absolute_difference_as_percent_of_the_mean_size": 40.7, "mean_absolute_difference_in_changes_between_members_as_percent_of_their_mean_size": 51.9}, "rev-vdW-DF2 against r²SCAN+rVV10": {"on_each_member's_sign": {"agree": 6, "disagree": 0}, "on_each_pair's_order": {"agree": 9, "disagree": 0, "too_close_to_tell": 6}, "mean_difference": 0.09, "mean_absolute_difference_as_percent_of_the_mean_size": 30.5, "mean_absolute_difference_in_changes_between_members_as_percent_of_their_mean_size": 46.8}, "RPBE against r²SCAN+rVV10": {"on_each_member's_sign": {"agree": 0, "disagree": 6}, "on_each_pair's_order": {"agree": 2, "disagree": 4, "too_close_to_tell": 9}, "mean_difference": 0.53, "mean_absolute_difference_as_percent_of_the_mean_size": 179.7, "mean_absolute_difference_in_changes_between_members_as_percent_of_their_mean_size": 283.1}, "ωB97M-V on a cluster against r²SCAN+rVV10": {"on_each_member's_sign": {"agree": 4, "disagree": 0}, "on_each_pair's_order": {"agree": 1, "disagree": 0, "too_close_to_tell": 5}, "mean_difference": 0.11, "mean_absolute_difference_as_percent_of_the_mean_size": 37.0, "mean_absolute_difference_in_changes_between_members_as_percent_of_their_mean_size": 66.7}, "CCSD(T) on a cluster against r²SCAN+rVV10": {"on_each_member's_sign": {"agree": 3, "disagree": 0}, "on_each_pair's_order": {"agree": 1, "disagree": 0, "too_close_to_tell": 2}, "mean_difference": 0.123, "mean_absolute_difference_as_percent_of_the_mean_size": 39.8, "mean_absolute_difference_in_changes_between_members_as_percent_of_their_mean_size": 44.4}}}, {"quantity": "the reaction energy, in eV", "methods_and_checks": [{"for": ["amorphous SiO₂ with 4.1 F per nm²; site 1; (*O)₂SiF₂; bond to *O (a back bond)", "amorphous SiO₂ with 4.1 OH per nm²; site 1; (*O)₂SiF₂; bond to *O (a back bond)", "α-cristobalite SiO₂(101) with 4.9 F per nm²; site 1; (*O)₂SiF₂; bond to *O (a back bond)", "α-cristobalite SiO₂(101) with 4.9 single silanols per nm²; site 1; (*O)₂SiF₂; bond to *O (a back bond)"], "about": "Plane-wave PAW DFT on slabs in VASP 6.6.1, with no zero-point terms. A learned potential proposed the structures, r²SCAN+rVV10 converged them, and any other method is a single point on those. Where 17 saddles from the same search were set against experiments, mostly for small molecules on silicon and metals, r²SCAN+rVV10's energy from the gas was off by 0.38 eV on average (70% of their mean size), and too low in 16. Against seven measured activation energies of eliminations from silanes, halodisilanes and germanes in the gas, r²SCAN+rVV10 with zero-point terms was off by 0.18 eV on average (8%), and missed our mark on the changes between like reactions (0.28 eV off, or about 100% of their mean size). On those molecules ωB97M-V (7%) and CCSD(T) (5%) met our marks. The highest step of one atom's removal didn't predict the measured activation energies of eight whole etches of Si and SiO₂, and missed our mark. Three of those, all by halogens or their atoms, had a stage for which no path to a stable product was found, and the other five were off by 0.8 eV on average (about 80%). These checks, and any counts of repeated searches, are from calculations in our DFT code, another code. The quickest 26 of 28 steps that were searched afresh in both codes had the same sort of outcome, though in one a search found only a part of the path. Their r²SCAN+rVV10 barriers and other energies differed by a mean 0.018 eV (under 2%), and by at most 0.05 eV but for two reaction energies (0.13 and 0.28 eV), whose searches probably found different products. The other 2 weren't compared. RPBE has no dispersion term, so can put a state that dispersion binds, as it does a large adsorbed molecule, far too high. The methods' agreement is therefore also counted without it. A value “on a cluster” is a hybrid's on the slab, corrected to the named method on a cluster that is cut from it, and so isn't independent of that hybrid's."}, {"for": ["amorphous Si₃N₄ with 4.3 F and 4.3 NH per nm²; site 1; (*N)₂SiF₂; bond to *N (a back bond)", "β-Si₃N₄(0001) with 6.0 F and 6.0 NH per nm²; site 1; (*N)₂SiF₂; bond to *N (a back bond)"], "about": "Plane-wave PAW DFT on slabs in VASP 6.6.1, with no zero-point terms. A learned potential proposed the structures, r²SCAN+rVV10 converged them, and any other method is a single point on those. Where 17 saddles from the same search were set against experiments, mostly for small molecules on silicon and metals, r²SCAN+rVV10's energy from the gas was off by 0.38 eV on average (70% of their mean size), and too low in 16. Against seven measured activation energies of eliminations from silanes, halodisilanes and germanes in the gas, r²SCAN+rVV10 with zero-point terms was off by 0.18 eV on average (8%), and missed our mark on the changes between like reactions (0.28 eV off, or about 100% of their mean size). On those molecules ωB97M-V (7%) and CCSD(T) (5%) met our marks. The highest step of one atom's removal didn't predict the measured activation energies of eight whole etches of Si and SiO₂, and missed our mark. Three of those, all by halogens or their atoms, had a stage for which no path to a stable product was found, and the other five were off by 0.8 eV on average (about 80%). These checks, and any counts of repeated searches, are from calculations in our DFT code, another code. The quickest 26 of 28 steps that were searched afresh in both codes had the same sort of outcome, though in one a search found only a part of the path. Their r²SCAN+rVV10 barriers and other energies differed by a mean 0.018 eV (under 2%), and by at most 0.05 eV but for two reaction energies (0.13 and 0.28 eV), whose searches probably found different products. The other 2 weren't compared. RPBE has no dispersion term, so can put a state that dispersion binds, as it does a large adsorbed molecule, far too high. The methods' agreement is therefore also counted without it."}], "members": [{"member": "amorphous SiO₂ with 4.1 F per nm²; site 1; (*O)₂SiF₂; bond to *O (a back bond)", "note": "Its own record lists a doubt. It's to the lowest product found, which is at another bond or site than the path. The path's own is -0.36 eV in r²SCAN+rVV10.", "r²SCAN+rVV10": -0.54, "HSE06-D3(BJ)": -0.25, "rev-vdW-DF2": -0.41, "RPBE": 0.29}, {"member": "amorphous SiO₂ with 4.1 OH per nm²; site 1; (*O)₂SiF₂; bond to *O (a back bond)", "note": "Its own record lists a doubt. It's to the lowest product found, which is at another bond or site than the path. The path's own is -0.43 eV in r²SCAN+rVV10.", "r²SCAN+rVV10": -0.58, "HSE06-D3(BJ)": -0.44, "rev-vdW-DF2": -0.51, "RPBE": -0.01}, {"member": "amorphous Si₃N₄ with 4.3 F and 4.3 NH per nm²; site 1; (*N)₂SiF₂; bond to *N (a back bond)", "note": "Its own record lists a doubt.", "r²SCAN+rVV10": -0.95, "HSE06-D3(BJ)": -0.69, "rev-vdW-DF2": -0.77, "RPBE": -0.07}, {"member": "α-cristobalite SiO₂(101) with 4.9 F per nm²; site 1; (*O)₂SiF₂; bond to *O (a back bond)", "note": "It's to the lowest product found, which is at another bond or site than the path. The path's own is +0.44 eV in r²SCAN+rVV10.", "r²SCAN+rVV10": -0.12, "HSE06-D3(BJ)": 0.22, "rev-vdW-DF2": 0.06, "RPBE": 0.95}, {"member": "α-cristobalite SiO₂(101) with 4.9 single silanols per nm²; site 1; (*O)₂SiF₂; bond to *O (a back bond)", "note": "It's to the lowest product found. The path's own is +0.13 eV in r²SCAN+rVV10.", "r²SCAN+rVV10": -0.04, "HSE06-D3(BJ)": 0.25, "rev-vdW-DF2": 0.12, "RPBE": 0.98}, {"member": "β-Si₃N₄(0001) with 6.0 F and 6.0 NH per nm²; site 1; (*N)₂SiF₂; bond to *N (a back bond)", "note": "Its own record lists a doubt.", "r²SCAN+rVV10": 0.05, "HSE06-D3(BJ)": 0.43, "rev-vdW-DF2": 0.27, "RPBE": 1.58}], "agreement": {"margin": 0.03, "all methods but RPBE": {"on_each_member's_sign": {"agree": 4, "disagree": 2}, "on_each_pair's_order": {"agree": 14, "disagree": 0, "too_close_to_tell": 1}}, "all methods": {"on_each_member's_sign": {"agree": 2, "disagree": 3, "too_close_to_tell": 1}, "on_each_pair's_order": {"agree": 14, "disagree": 0, "too_close_to_tell": 1}}, "HSE06-D3(BJ) against r²SCAN+rVV10": {"on_each_member's_sign": {"agree": 4, "disagree": 2}, "on_each_pair's_order": {"agree": 14, "disagree": 0, "too_close_to_tell": 1}, "mean_difference": 0.283, "mean_absolute_difference_as_percent_of_the_mean_size": 74.6, "mean_absolute_difference_in_changes_between_members_as_percent_of_their_mean_size": 20.5}, "rev-vdW-DF2 against r²SCAN+rVV10": {"on_each_member's_sign": {"agree": 4, "disagree": 2}, "on_each_pair's_order": {"agree": 15, "disagree": 0}, "mean_difference": 0.157, "mean_absolute_difference_as_percent_of_the_mean_size": 41.2, "mean_absolute_difference_in_changes_between_members_as_percent_of_their_mean_size": 13.1}, "RPBE against r²SCAN+rVV10": {"on_each_member's_sign": {"agree": 2, "disagree": 3, "too_close_to_tell": 1}, "on_each_pair's_order": {"agree": 14, "disagree": 0, "too_close_to_tell": 1}, "mean_difference": 0.983, "mean_absolute_difference_as_percent_of_the_mean_size": 258.8, "mean_absolute_difference_in_changes_between_members_as_percent_of_their_mean_size": 80.4}}}]}